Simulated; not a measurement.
{"formula": "Tb12Re5C15", "space_group": "P-62m", "property": "plasma frequency and Fermi velocity", "method": {"name": "r²SCAN", "program": "Our DFT code and BoltzTraP2 26.3.1", "known_error": "In our tests on 28 metals, its plasma frequencies missed the measured ones by 13% in the median and were mostly too high, most of all in the magnets Fe and FeSn, at 1.7 and 2.6 times the measured."}, "notes": ["BoltzTraP2 interpolated the bands from 120 irreducible k-points. The sums over the Fermi surface are at 300 K, without spin–orbit coupling. The plasma frequency is Drude's, unscreened. All electrons are taken to have one mean free path λ, which isn't calculated. Correlations that make electrons heavier are left out.", "The remaining notes are on the crystal's structure and ground state.", "Tb is calculated as trivalent, with its 4f electrons held in the core, so their moment and levels are left out. Its PAW file is pslibrary's, regenerated with an added f projector that was set by agreement with VASP.", "The ground state's values with spin–orbit coupling are our DFT code's without it, plus the changes that VASP finds in r²SCAN, since our DFT code can't add it with our PAW files that hold 4f electrons in the core."], "values": {"plasma_frequency_eV": 1.37, "rms_fermi_velocity_1e5_m_per_s": 2.05, "resistivity_times_mean_free_path_1e-16_ohm_m2": 59.0, "lowest_plasma_frequency_eV": 1.37, "highest_plasma_frequency_eV": 1.38, "resistivity_times_mean_free_path_along_best_axis_1e-16_ohm_m2": 52.8, "resistivity_times_mean_free_path_along_worst_axis_1e-16_ohm_m2": 62.7}, "structure": {"cell": {"a": 10.737, "c": 5.122}, "sites": [["Tb", "3f", 0.2055, 0, 0], ["Tb", "3f", 0.5743, 0, 0], ["Tb", "6k", 0.186, 0.4559, 0.5], ["Re", "2c", "1/3", "2/3", 0], ["Re", "3g", 0.8472, 0, 0.5], ["C", "3g", 0.2131, 0, 0.5], ["C", "3g", 0.5423, 0, 0.5], ["C", "3g", 0.6682, 0, 0.5], ["C", "6j", 0.1894, 0.4703, 0]], "relaxed_in": "r²SCAN", "starting_structure": "a calculated one from the Materials Project"}, "ground_state": {"method": "r²SCAN", "program": "our DFT code", "energy_above_hull_meV_per_atom": 2, "magnetic_order_without_4f_moments": "none"}, "notes_on_the_results": {"notes": ["The plasma frequency is 1.37 eV in the ab plane and 1.38 along c, with a root mean square of 1.37. On their own k-mesh, these sums have 0.28 states per eV and atom at the Fermi level.", "The resistivity times λ is 62.7 × 10⁻¹⁶ Ω m² in the ab plane and 52.8 along c, with a harmonic mean of 59.0."]}, "run_times": {"this_property": ["Our DFT code, r²SCAN single point with band energies, 5 runs (32 atoms, 128 k-points): from 27 s (bands at 25 k-points) to 3.4 min (bands at 320 k-points) on 16 vCPUs (AMD EPYC), summing to 8.1 min.", "BoltzTraP2, band interpolation and Boltzmann transport, 3 runs (32 atoms, 6 bands): from 2 s (120 irreducible k-points) to 3 s (49 irreducible k-points) on 4 vCPUs (AMD EPYC), summing to 8 s.", "Together these used 2.2 vCPU-hours."]}}